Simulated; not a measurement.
{"formula": "NiTiO3", "space_group": "R-3", "property": "barrier to an ion's migration", "of": {"ion": "Ni", "charge": 2, "mechanism": "interstitial", "path": "the easiest"}, "method": {"name": "HSE06 in a supercell, on paths from nudged elastic bands in the learned potential PET-OMat", "program": "The DFT code, with UPET 0.3.1 and ASE 3.30 for the paths", "known_error": "In our tests on 21 barriers of charged defects in insulators, nearly all of them vacancies, HSE06 missed the measured one by 0.16 eV on average and was too low in 17, where r²SCAN missed by 0.13 eV; none of those tests was on a magnet."}, "notes": ["The barrier is the least energy, above the lowest form of one isolated interstitial, at which the hops that were found join into an endless path. The energy to make the interstitial, its binding to other defects, and zero-point motion are left out.", "The potential's own figures, the hops' lengths and the size corrections come from structures that the learned potential PET-OMat relaxed and DFT didn't. The potential was trained on PBE, and has no notion of charge.", "Each energy has its own size correction, for the strain between the defect and its periodic copies, which the potential finds in a cell of 320 atoms.", "HSE06 samples the supercell's whole zone with one special k-point.", "The search follows a limited number of forms and hops, and can miss a lower path.", "Fixed settings of the search for hops, unless a run says otherwise: BFGS relaxes the defect's forms to 0.015 eV/Å or for 150 steps, whichever comes first. Each hop is first relaxed halfway along, in up to 5 of the roomiest ways past the atoms in between. Only hops that may bear on a barrier, and a few more, get a band, by one of those ways. Another way gets one only if its middle lies below that band's top, so a lower way can be missed. A band starts with 5 to 9 images between its ends, and has springs of 1 eV/Å² and the improved tangent. FIRE moves it to 0.3 eV/Å or for 25 steps, and then, with its top image climbing and looser limits for the others, to 0.04 eV/Å or for 80 steps. A band that passes a resting place is split there. A top image that hasn't settled is then moved on its own, by BFGS. A hop is given up if its ends relax to other places, if over 0.12 eV/Å is left on its top image, or if an atom jumps over 2.2 Å between images. In a larger cell BFGS relaxes each form and saddle to 0.01 eV/Å or for 110 steps, with a saddle kept from moving along its band. Any band still running 120 minutes into the search is stopped, and so is any relaxation at 180 minutes.", "Fixed settings of DFT's correction of a hop: it takes up to 10 quasi-Newton steps, which start from the potential's force constants and move no atom over 0.2 Å. They end once the next is predicted to change the energy by under 0.02 eV, or 0.06 after the last that is allowed, and that change is added. A saddle whose first forces reach 0.15 eV/Å (rms) is also tested by a step off it, if any step is left. HSE06 takes its own such steps after the semilocal functional's, from that one's geometry and force constants wherever it has settled the cell.", "The remaining notes are on the crystal's structure and ground state.", "In our tests on oxides of divalent Mn or Ni, the gap in r²SCAN with a U was mostly too narrow, by up to 1.8 eV.", "r²SCAN+U can choose the wrong magnetic order, or give one to a crystal that really has none."], "caution": "Some of these results are doubtful; see the notes after them.", "values": {"barrier_eV": 2.68, "path_crosses_the_crystal": "in all three directions", "hops_calculated_in_DFT": [{"between": "form A and form B", "atoms_move_in_step": false, "atoms_move_by_Å": [2.92, 2.06], "saddle_above_the_lowest_form_eV": 2.68}], "neighbours_of_the_ion_that_moves_farthest": {"at_the_limiting_saddle": "4 O at 1.83 to 2.04 Å and 2 Ti at 2.46 to 2.55 Å", "nearest_other_atom_there": "Ni at 2.67 Å", "nearest_O_there_had_they_not_moved": "1.53 to 2.24 Å", "nearest_O_when_it_is_on_its_lattice_site": "6 at 2.05 to 2.11 Å"}, "size_correction_in_the_barrier_eV": 0.26, "by_the_learned_potential_alone": {"barrier_eV": 2.35, "energies_along_the_limiting_hop_without_size_correction_eV": [0.0, 0.76, 1.59, 1.83, 2.09, 1.49, 1.68, 1.88, 1.16, 0.57], "limiting_hop_bows_by_Å": 0.1}}, "structure": {"cell": {"a": 5.042, "c": 13.798}, "sites": [["Ni", "6c", 0, 0, 0.1496], ["Ti", "6c", 0, 0, 0.356], ["O", "18f", 0.0157, 0.7015, 0.2533]], "relaxed_in": "r²SCAN+U (U = 2.4 eV on Ni and 1.4 eV on Ti)", "starting_structure": "a measured one from the Crystallography Open Database"}, "ground_state": {"method": "r²SCAN+U", "program": "dft", "energy_above_hull_meV_per_atom": 0, "magnetic_order": "antiferromagnetic"}, "notes_on_the_results": {"notes": ["The supercell has 80 atoms and repeats every 10.1 Å, with the crystal's lattice held. The interstitial is made by adding Ni²⁺, against a uniform background charge, so no polaron goes with it. The lattice is r²SCAN+U's, and HSE06's own could give another barrier. The potential has no notion of charge, so its own energies may be those of another charge.", "As the potential relaxes it, without DFT, the interstitial can rest in several forms. Form A is at (0.67, 0.33, 0.33), with 6 O at 2.06 Å and 6 Ti at 2.99 Å. Form B, which is 0.62 eV higher, is at (0.33, 0.67, 0.17), with 6 O at 2.03 Å and 2 Ti at 2.39 Å.", "In the potential, and before any correction for the cell's size, the limiting hop has a resting place on the way, 0.60 eV below the saddle.", "For comparison, r²SCAN+U by the DFT code puts the limiting saddle 2.89 eV above the same form of the interstitial, with the same correction for the cell's size, where HSE06 has 2.68. r²SCAN+U's forces were already small for the interstitial, which it left as the potential had relaxed it.", "The supercell's net moment is 2.0 μB with the interstitial at rest, and 2.0 at the saddle, where the moving Ni has 1.6. Each was started from one pattern of spins, and other states of the spins or orbitals, which weren't searched, could shift the barrier. Hops that differ only in the spins of their two sites count as one, so another of them may be lower.", "On the interstitial as the potential had relaxed it, HSE06 found forces of 0.25 eV/Å (rms), and took 1 step, which moved atoms by up to 0.02 Å. On the saddle as r²SCAN+U had relaxed it, HSE06 found forces of 0.29 eV/Å (rms), and took 8 steps, which moved atoms by up to 0.03 Å.", "Of 7 candidate hops, the potential has a finished band for 4. With no correction for the cell's size, it has the limiting hop's top at 2.09 eV. The lowest hop that this calculation left to the potential is one from form B to form B, in which 2 atoms move together, by 2.92 and 2.92 Å, with its top at 2.84 eV. Those with no finished band include one from form A to form B, of 3.71 Å along ⟨2 −2 1⟩, whose roughly relaxed middle lies at 2.85 eV.", "For such a defect a potential can be much farther from DFT than for a simple ion in a salt. To the potential this lattice is squeezed, with a mean pressure of 4.4 GPa, which can shift its own values. PET-OMat learned the oxides and fluorides of Ni with a Hubbard U. PET-OMat takes no spins as input, and learned mostly from parallel ones.", "In the supercell the potential has 2.09 eV for the saddle that limits its own easiest path, and on the same structures, with no atom moved, a second potential, MACE-MPA-0, has 2.07 eV."]}, "run_times": {"this_property": ["PBEsol+U single point (20 atoms, 16 k-points, spin-polarised): 6 s on 4 vCPUs (AMD EPYC).", "HSE06 single point, 14 runs (spin-polarised): from 55 s (20 atoms, 16 k-points) to 92 min (81 atoms, 1 k-point, charged cell) on 16 vCPUs, summing to 8.2 h.", "r²SCAN+U single point, 10 runs (spin-polarised): from 12 s (20 atoms, 16 k-points) to 2.1 min (81 atoms, 1 k-point, charged cell) on 4 vCPUs (AMD EPYC), summing to 15 min.", "The learned potential PET-OMat, relaxations and nudged elastic bands for an interstitial's hops, then single points of the smaller cell in MACE-MPA-0 (81 atoms, at least 4 paths, minima and saddles relaxed again with 321 atoms): 14 min on 16 vCPUs (Intel Xeon).", "The learned potential PET-OMat, finite-difference Hessian to precondition DFT's steps, 2 runs (81 atoms): 50 to 61 s each on 4 vCPUs (AMD EPYC).", "HSE06 single point, with its SCF unconverged, 8 runs (81 atoms, 1 k-point, spin-polarised, charged cell): 6.7 to 7.7 min each on 16 vCPUs (AMD EPYC), summing to 57 min.", "Together these used 152 vCPU-hours."]}}